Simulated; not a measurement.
{"formula": "SrAu4Te", "space_group": "F-43m", "property": "Bader charges", "method": {"name": "r²SCAN, with Bader's analysis of the density", "program": "our DFT code", "known_error": "In our tests on over 100 crystals, our DFT code's and VASP's mean charges of an element differed by 0.01 e in the median, and by about 0.3 e at most, in perchlorates, where our DFT code's match a calculation with all the electrons."}, "notes": ["A Bader charge is not an oxidation state: in a salt it's usually smaller, and in an alloy it also counts how the atoms share the space.", "Our own script averages the atoms' charges, and gives any maximum of the density on a bond between two like atoms of a non-metal or metalloid to those atoms.", "Electrons between the atoms, as in an electride, count as an atom's unless the density has a maximum there.", "The values leave out spin–orbit coupling."], "caution": "The crystal's structure or ground state is in some doubt; see the notes after the results.", "structure": {"cell": {"a": 8.078}, "sites": [["Sr", "4a", 0, 0, 0], ["Au", "16e", 0.6251, 0.6251, 0.6251], ["Te", "4c", 0.25, 0.25, 0.25]], "relaxed_in": "r²SCAN", "starting_structure": "a calculated one from the Alexandria database"}, "values": {"mean_charges_e": {"Sr": 1.48, "Au": -0.27, "Te": -0.38}, "mean_basin_volumes_Å3": {"Sr": 17.4, "Au": 21.2, "Te": 29.4}}, "ground_state": {"method": "r²SCAN", "program": "our DFT code", "energy_above_hull_meV_per_atom": 170, "magnetic_order": "none"}, "notes_on_the_results": {"notes": ["The remaining notes are on the crystal's structure and ground state.", "The ground state's bands, in r²SCAN, touch or overlap only slightly, and that functional can close a real gap."]}, "run_times": {"this_property": ["Our DFT code, r²SCAN single point with Bader charges (6 atoms, 9×9×9 k-mesh): 12 s on 4 vCPUs (AMD EPYC)."]}}